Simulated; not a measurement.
{"formula": "YbFe2O4", "space_group": "R-3m", "property": "a calculation that gave no result", "of": "relaxed structure and ground state", "method": {"name": "AM05", "program": "VASP 6.6.1", "in_general": "The crystal is relaxed with density functional theory in VASP, a plane-wave PAW code, using AM05, a GGA functional, with spin. DFT starts from a learned potential's guess (PET-MAD or PET-OMat) where that lies near the starting structure, and from the starting structure too where the guess goes far. A few collinear magnetic orders are tried wherever a moment survives, and the relaxation keeps the starting symmetry unless such an order lowers it. All this is at 0 K, for perfectly ordered crystals, without zero-point energy, spin–orbit coupling, a Hubbard U or long-range dispersion forces. VASP gives the energies, forces and stresses, and our own optimiser moves the atoms and the cell, with the stress corrected for the finite cutoff."}, "notes": ["Its times may leave out other runs that it had begun."], "structure": {"relaxed_in": null, "starting_structure": "a measured one from the Crystallography Open Database", "before_relaxation": {"space_group": "R-3m", "cell": {"a": 3.455, "c": 25.054}, "sites": [["Yb", "3a", 0, 0, 0], ["Fe", "6c", 0, 0, 0.215], ["O", "6c", 0, 0, 0.1292], ["O", "6c", 0, 0, 0.2925]]}}, "notes_on_the_results": {"notes": ["The electrons did not reach self-consistency."]}, "run_times": {"this_calculation": ["VASP, AM05 single point, 20 runs: from 57 s (7 atoms, 200 k-points, light settings) to 66 min (14 atoms, 100 k-points, spin-polarised, light settings) on 16 vCPUs, summing to 6.9 h.", "The learned potential PET-OMat, finite-difference Hessian to precondition DFT's relaxation, 5 runs: from 6 s to 13 s (both of those: 7 atoms) on 4 vCPUs, summing to 47 s.", "VASP, AM05 relaxation, 3 runs (spin-polarised): from 65 min (7 atoms, 338 k-points, 7 steps) to 1.8 h (14 atoms, 135 k-points, 6 steps) on 16 vCPUs, summing to 4.2 h.", "VASP, AM05 relaxation, with its SCF unconverged, 5 runs (14 atoms, spin-polarised): from 44 min (120 k-points) to 3.0 h (135 k-points) on 16 vCPUs, summing to 8.4 h.", "VASP, check of an input that wasn't run, unfinished, 6 runs: 1 to 2 s each on 16 vCPUs, summing to 9 s.", "VASP, AM05 single point, with its SCF unconverged, 6 runs (14 atoms, 392 k-points, spin-polarised): 3.2 to 5.0 h each on 16 vCPUs, summing to 24 h.", "Together these used 697 vCPU-hours."]}}